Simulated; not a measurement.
{"fragment": "Al(acac)Cl2", "formula": "AlC5H7O2Cl2", "abbreviations": {"acac": "acetylacetonate, C5H7O2"}, "face": "IrAl(110)", "about": "Part of a network of reactions for the thermal atomic layer deposition of IrAl on itself. The slab was cut from the crystal at rev-vdW-DF2's lattice (a = 3.006 Å), and is 6.5 Å thick, with its lowest 50% of atoms held and Al and Ir outermost. In rev-vdW-DF2 it had the lowest surface energy, by only 1 to 3%, of 8 endings of 5 low-index faces that aren't polar, each in its smallest cell, at chemical potentials midway between those of the film's equilibria with its two neighbouring solids. In rev-vdW-DF2's tests of this slab with Cl, CO and an adatom, a finer k-mesh than the energies' moved an energy of adsorption by up to 0.04 eV (2.2%), a wider cell (where the site was the same) by 0.02 eV (1.0%), and more held layers by 0.08 eV (4.1%), where the percentages are of those energies' mean size.", "method": "Plane-wave PAW DFT. rev-vdW-DF2 made the structures and vibrations, from starts that learned potentials proposed, and r²SCAN+rVV10, optB88-vdW and RPBE are single points on those structures. optB88-vdW is close kin to rev-vdW-DF2, so their agreement shows little, and RPBE has no dispersion, so it binds large fragments too weakly. A star marks what is adsorbed. Each fragment is alone in its cell on a clean face, where a film that grows is crowded and rough. Energies are electronic, with no zero-point energy unless they say so. The slab is Al56Ir56, with its lowest 56 atoms held, in a cell of 1.79 nm² by 25 Å, with a dipole correction. Its k-mesh is 2×2 shifted for structures and 2×2 shifted for energies, which are extrapolated from a Gaussian smearing of 0.2 eV. Each energy had a search for lower electronic states. rev-vdW-DF2's also tested for a magnet, and the other methods have spin only where it found one. Free molecules and solids were relaxed in rev-vdW-DF2 too, in cells and meshes of their own, and each method has one cutoff for them and the slab. Atoms count as bonded within 1.22 times the sum of their covalent radii plus 0.1 Å, and hollows of different stacking aren't told apart. Wavenumbers are with the slab held still, so by the reduced mass the stretch of a bond to one of its atoms is too low, by up to about half where that atom is much the lighter.", "search": "The learned potential PET-MAD relaxed 112 starts, which were made by docking it at random sites. It then tried 96 changes to the lowest. Another learned potential relaxed 144 more starts. DFT relaxed 4 of the proposed structures.", "known_errors": ["Against 9 binding energies of H, O and small molecules on Ru, Rh and Ir, derived from measurements, the mean absolute error was 0.33 eV (29% of the mean size) in rev-vdW-DF2, 0.49 (43%) in r²SCAN+rVV10, 0.33 (29%) in optB88-vdW and 0.29 (25%) in RPBE. In rev-vdW-DF2, all of them were too strong. RPBE's error is mostly that of NH₃ and two alkanes, which it binds too weakly or not at all. In rev-vdW-DF2, 7 differences between them of over 0.2 eV (0.61 on average) were 25% off, and 100% had the right sign. So rev-vdW-DF2 missed our pass mark (0.2 eV and 25%, with differences under 50% off and 85% right in sign). Trends between faces are barely tested. No measured case had a halogen, a precursor or a large ligand, or was on Mo or a compound.", "In all 26 whole reactions that were checked against tabulated enthalpies (of metal halides, carbonyls and RuO₄), all four methods put the way from the gaseous precursor to the film too far uphill, by a mean 1.6 to 1.9 eV a molecule (47% to 57% of the mean size). Their spread doesn't show this error, and how it's shared among the steps is unknown.", "A random 75 early fragments were searched again, about three times as hard and from another seed. In rev-vdW-DF2 that found a state over 0.1 eV lower (3% of a mean formation energy) in 6 of them, by at most 0.8 eV. The larger ones among them had had about 50 to 65 starts on PET-MAD, where later ones have 112."], "first_starts_that_became_something_else_on_PET-MAD": {"Al(acac)Cl* + Cl*": 52, "Al(CH3C(O)CC(CH3)O)Cl2* + H*": 1, "AlH(CH3C(O)CC(CH3)O)Cl* + Cl*": 1, "Al(acac)* + 2 Cl*": 1}, "adsorption_energy_eV": {"reaction": "Al(acac)Cl2(g) → Al(acac)Cl2*", "rev-vdW-DF2": -1.81, "r²SCAN+rVV10": -2.15, "optB88-vdW": -1.79, "RPBE": 0.53, "range": "2.68 eV, 171% of their mean size (0.36 eV without RPBE)", "signs": "differ, but only by RPBE's"}, "formation_energy_eV": {"reaction": "Al(solid) + 5 CH4(g) + 2 H2O(g) + 2 HCl(g) → Al(acac)Cl2* + 9.5 H2(g)", "rev-vdW-DF2": -0.71, "r²SCAN+rVV10": -0.59, "optB88-vdW": -1.11, "RPBE": 2.77, "range": "3.88 eV, 300% of their mean size (0.52 eV without RPBE)", "signs": "differ, but only by RPBE's"}, "desorption": {"about": "Whole, by detailed balance with an ideal gas, assuming that every collision sticks with no barrier, on 15 sites a nm². It may react sooner. The adsorbate's atoms vibrate harmonically on a rigid slab, with imaginary modes and those under 50 cm⁻¹ raised to that, which understates the entropy of what is loosely bound.", "°C": [200, 300, 400], "rev-vdW-DF2_zero_point_change_on_adsorbing_eV": -0.0, "free_energy_of_adsorption_at_10_Pa_eV": {"rev-vdW-DF2": [-0.18, 0.17, 0.5], "r²SCAN+rVV10": [-0.52, -0.18, 0.16], "optB88-vdW": [-0.15, 0.19, 0.53]}, "log10_rate_constant_per_s": {"rev-vdW-DF2": [1.9, 5.2, 7.5], "r²SCAN+rVV10": [-1.8, 2.2, 4.9], "optB88-vdW": [2.1, 5.4, 7.6], "range": [3.9, 3.2, 2.7]}, "unbound_at_this_structure_or_too_weakly_bound_for_a_rate_in": ["RPBE"]}, "in_rev-vdW-DF2": {"bonded": "Al to 1 Al; C to 1 Ir (×3); O to 1 Al (×2); Cl to 1 Ir", "bonds_to_the_slab_Å": {"Al1–Al(s)": [3.13], "C6–Ir(s)": [2.16], "O7–Al(s)": [1.98], "C8–Ir(s)": [2.21], "C10–Ir(s)": [2.18], "O15–Al(s)": [1.9], "Cl17–Ir(s)": [2.64]}, "own_bonds_Å": {"C2–C6": 1.51, "Al1–O7": 1.8, "C6–O7": 1.46, "C6–C8": 1.45, "C8–C10": 1.5, "C10–C11": 1.52, "Al1–O15": 1.8, "C10–O15": 1.49, "Al1–Cl16": 2.1, "Al1–Cl17": 2.16}, "bader_charge_e": -1.18, "bader_charges_e": {"Al1": 2.46, "C2": 0.04, "C6": 0.3, "O7": -1.4, "C8": -0.11, "C10": 0.26, "C11": 0.04, "O15": -1.4, "Cl16": -0.8, "Cl17": -0.71}, "work_function_eV": {"clean": 5.18, "with_it": 4.99}, "d_band_centre_of_the_bonded_atoms_when_clean_eV": -1.7, "largest_move_of_a_slab_atom_Å": 0.31, "wavenumbers_cm-1": "60 71 83 109 131 142 149 175 202 228 233 254 282 293 310 331 377 413 428 475 524 539 557 613 643 722 743 747 893 940 988 1005 1022 1042 1095 1143 1220 1353 1355 1367 1412 1420 1423 1426 2907 2929 2969 3003 3006 3009 3031", "poses_and_their_eV_above_it_on_the_structures_mesh": [["Al to 1 Al; C to 1 Ir (×3); O to 1 Al (×2); Cl to 1 Ir", 0.0], ["C to 1 Ir (×2); O to 1 Al; Cl to 1 Ir", 0.23], ["Al to 1 Al and 1 Ir; C to 1 Ir (×2); O to 1 Al; O to 1 Ir; Cl to 1 Ir", 0.5]], "structure_Å": "Al1 0.00 0.00 2.84; C2 3.40 -1.36 2.82; H3 4.14 -0.63 2.45; H4 3.15 -1.10 3.86; H5 3.87 -2.36 2.81; C6 2.14 -1.33 1.99; O7 1.60 0.02 2.02; C8 1.30 -2.51 1.97; H9 1.78 -3.38 2.43; C10 -0.19 -2.66 1.86; C11 -0.82 -3.45 3.00; H12 -0.40 -4.46 3.03; H13 -0.63 -2.95 3.97; H14 -1.90 -3.54 2.85; O15 -0.77 -1.29 1.84; Cl16 0.15 -0.41 4.90; Cl17 -0.93 1.90 2.40; Al(s) -0.70 -1.00 -0.03; Ir(s) 2.10 -2.07 -0.04; Al(s) 1.92 0.68 0.18; Ir(s) -0.43 -3.61 -0.09; Ir(s) -0.57 1.58 -0.19"}, "doubts": ["Some of these results are doubtful; see the notes after them."], "notes_on_the_results": {"doubts": ["In DFT 1 of its 4 starts didn't stay whole, and the lowest of those became Al(acac)Cl* + Cl*, so this minimum may be a high and short-lived one, whose energy is no guide to how strongly the face binds it."]}, "run_times": ["a search for a fragment's poses with the learned potential PET-MAD (129 atoms): 1,115 s on 16 vCPUs (Intel Xeon).", "relaxations with a learned potential, and not DFT (129 atoms): 30 s on one shared H100.", "rev-vdW-DF2 relaxation of a slab, 5 runs (112 to 129 atoms): 81 to 472 s each on 16 vCPUs (AMD EPYC, Intel Xeon).", "rev-vdW-DF2 single point on a slab, with a search for lower electronic states, 3 runs (112 to 129 atoms): 57 to 543 s each on 16 vCPUs (AMD EPYC).", "r²SCAN+rVV10 single point on a slab, with a search for lower electronic states, 2 runs (112 to 129 atoms): 179 to 245 s each on 16 vCPUs (AMD EPYC).", "optB88-vdW single point on a slab, with a search for lower electronic states, 2 runs (112 to 129 atoms): 59 to 75 s each on 16 vCPUs (AMD EPYC).", "RPBE single point on a slab, with a search for lower electronic states, 2 runs (112 to 129 atoms): 46 to 50 s each on 16 vCPUs (AMD EPYC).", "rev-vdW-DF2 force constants of an adsorbate by finite differences in the DFT code, 3 runs (129 atoms): 660 to 1,520 s each on 16 vCPUs (AMD EPYC, Intel Xeon)."]}